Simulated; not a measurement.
{"subject": "Diffusion of one Pd adatom on bare AlN(10-10)", "series": ["Adatoms on bare AlN(10-10), in which the adatom changes", "Pd adatoms on bare faces of compounds and semiconductors, in which the substrate changes"], "substrate": "The cell has Al₄₈N₄₈ and one adatom, in 10.56 × 9.95 Å at 118°, and is 24.4 Å high. The slab was cut from the bulk crystal, with 4 bilayers and a bare, relaxed back. The lowest 2 are held. Its lattice constants are r²SCAN+rVV10's. The clean slab was relaxed in each semilocal method, also from one random shake, which found nothing lower by over 0.02 eV.", "method": {"r²SCAN+rVV10": "Plane-wave PAW in the DFT code, with a cutoff of 510 eV (the middle of a smooth one), 2 × 2 k-points centred on Γ, Gaussian smearing of 0.01 eV extrapolated to zero, and a dipole correction. Spin is collinear, with a free moment. Each site and saddle is converged to 0.03 eV/Å on DFT's own forces, and each saddle's DFT curvature along its path is negative or nearly zero, unless a doubt says otherwise. Forces had an SCF tolerance of 1e-6 eV an atom, which is looser than the default. Each energy had the default, and the program's search for lower electronic states.", "rev-vdW-DF2": "Converged in the same way in the same cell, with a cutoff of 510 eV. Its points began at r²SCAN+rVV10's, and it had no search of its own for other sites or paths.", "PBEsol": "Converged in the same way in the same cell, with a cutoff of 510 eV. Its points began at r²SCAN+rVV10's, and it had no search of its own for other sites or paths.", "HSE06+D3(BJ)": "Single points on r²SCAN+rVV10's structures, at 510 eV, with the search for lower electronic states. D3 has its published weights, under which its coefficients can jump along a path, so the barriers are HSE06's without it. Only each route's highest saddle was repeated.", "search": "The learned potential PET-MAD-S v1.6.0, corrected to this case's 34 r²SCAN+rVV10 points, proposed the structures. From 14 unlike places it found 3 sites and traced 5 paths between sites. Exchange with the surface's atoms isn't covered. Every energy here is DFT's, but which sites a saddle joins, and the stability of each point in other directions, rest on that corrected potential. Routes that stop at a minimum beneath the surface weren't sought.", "left_out": "The energies have no zero-point or thermal part, and no spin–orbit coupling. The cell is neutral, and the surface has no defects but those named."}, "known_errors": ["Against 87 measured barriers on flat faces, mostly of metals, r²SCAN+rVV10's median error is 26% (0.08 eV), more often too high than too low, which misses our mark of 20%. Between cases that share an adatom or a substrate and differ by over 0.1 eV, it has the right order in 169 of 186 pairs, with a mean error of 47% of the mean difference. The measurements have errors too, and those of different laboratories sometimes differ severalfold. Only 9 of them aren't on metals (Ge(001), Si(001), TiO2(110), graphene), and there the median error is 31% (0.09 eV), or 26% in PBEsol.", "Against 26 measured adsorption energies of metal atoms, nearly all on metals, r²SCAN+rVV10's median error is 26% (0.53 eV; always guessing the measured median gives 15%), and it binds too strongly in 21. That misses our mark of 10%.", "A harder search from other starts, begun on another potential, was made for 19 random cases of this sort (4 slower ones, on the less symmetric faces above all, had not ended, and may do worse). It changed 1 of 18 barriers by over 0.03 eV (+0.12 eV), and 3 more had a value in only one of the searches. Rearranged structures are only met by chance, and it met one over 0.1 eV below the usual search's lowest in 4 of those cases. In one its lowest site was 0.1 eV (3%) lower.", "Thicker or wider slabs of this sort weren't tried with an adatom."], "meanings": "An adsorption energy is from the clean slab and the free atom, and is negative where the atom binds. A barrier for hopping is the highest saddle on the lowest route that was found from the adatom's lowest site to a copy of it, less that site's energy. A structure counts as rearranged, and not as a site, if an atom of the slab has left its place, or if the adatom lies over 2 Å below where it would touch the slab from above (by covalent radii).", "doubts": ["Some of these results are doubtful; see the notes after them."], "energies_eV": {"barrier for hopping, in the easiest direction": {"r²SCAN+rVV10": 0.486, "rev-vdW-DF2": 0.481, "PBEsol": 0.443, "HSE06": 0.518}, "barrier for hopping, in any other direction": {"r²SCAN+rVV10": 0.813, "rev-vdW-DF2": 0.8, "PBEsol": 0.847, "HSE06": 0.781}, "adsorption energy": {"r²SCAN+rVV10": -3.053, "rev-vdW-DF2": -2.834, "PBEsol": -3.061, "HSE06+D3(BJ)": -2.732}}, "agreement_between_methods": ["The barrier for hopping spans 0.075 eV among these 4 methods, or 16% of their mean size.", "The adsorption energy spans 0.329 eV among these 4 methods, or 11% of their mean size.", "They agree on the sign of each energy that more than one of them gives."], "rates_per_second": {"about": "At 25, 100, 250 and 400 °C, for crossing one copy of that saddle from the site that its barrier counts from, by transition-state theory with no tunnelling or recrossing. Every method takes r²SCAN+rVV10's prefactors, which treat the adatom alone, on a held slab, as a quantum harmonic oscillator. The prefactors haven't been checked against measurements, and an error of 0.1 eV in a barrier changes a rate 49-fold at 25 °C and 5.6-fold at 400 °C.", "hopping, in the easiest direction": {"prefactor": "2.3e12, 2.2e12, 2.2e12, 2.2e12 (from vibrations of 1.5, 3.3 and 5.0 THz at the site, and 2.9 and 3.8 THz across the saddle)", "r²SCAN+rVV10": "1.4e4, 6.1e5, 4.7e7, 5.1e8", "rev-vdW-DF2": "1.7e4, 7.2e5, 5.2e7, 5.6e8", "PBEsol": "7.3e4, 2.3e6, 1.2e8, 1.1e9", "HSE06": "4.0e3, 2.3e5, 2.3e7, 3.0e8", "fastest_over_slowest": "19, 10, 5.3, 3.6"}, "hopping, in any other direction": {"prefactor": "2.5e12, 2.5e12, 2.4e12, 2.4e12 (from vibrations of 1.5, 3.3 and 5.0 THz at the site, and 2.5 and 3.9 THz across the saddle)", "r²SCAN+rVV10": "4.5e-2, 2.6e1, 3.6e4, 2.0e6", "rev-vdW-DF2": "7.4e-2, 3.9e1, 4.8e4, 2.5e6", "PBEsol": "1.2e-2, 9.0e0, 1.7e4, 1.1e6", "HSE06": "1.6e-1, 7.0e1, 7.3e4, 3.5e6", "fastest_over_slowest": "13, 7.8, 4.3, 3.1"}}, "routes_in_r²SCAN+rVV10": {"barrier for hopping, in the easiest direction": "The route runs along [1-210]. On the corrected potential the route has 2 moves, of 1.7 and 1.7 Å, and advances by (-2.7, -1.5) Å.", "barrier for hopping, in any other direction": "The route runs across [1-210]. On the corrected potential the route has 2 moves, of 1.9 and 3.1 Å, and advances by (2.3, -4.4) Å."}, "sites_and_saddles_in_r²SCAN+rVV10": {"lowest site": {"nearest_neighbours_A": "1 N at 2.07, 1 Al at 2.46", "height_over_the_clean_slab's_outermost_atom_A": 1.66, "most_displaced_atom_of_the_slab": "Al, by 0.22 Å", "adatom's_Bader_charge_e": -0.26, "adatom's_Hirshfeld_moment_muB": 0.0, "highest_filled_and_lowest_empty_level_at_the_sampled_k_points_from_the_vacuum_eV": {"r²SCAN+rVV10": [-4.93, -3.07], "HSE06+D3(BJ)": [-5.42, -2.66]}, "atoms_around_the_adatom_A": "Pd 0.00 0.00 0.00; N 0.60 -1.13 -1.63; Al -0.86 1.60 -1.66; Al 1.72 0.15 -2.44; Al -1.08 -1.35 -2.44; N 0.82 1.79 -2.54; N -1.94 0.31 -2.54; Al 1.45 -2.71 -1.84; N 3.36 0.30 -1.65; N -2.12 -2.62 -1.65; N -1.71 3.19 -1.64; Al 1.82 3.15 -1.86; Al -3.63 0.24 -1.86"}, "saddle of the hop in the easiest direction": {"energy_over_the_lowest_site_eV": 0.486, "nearest_neighbours_A": "1 Al at 2.40, 1 N at 2.46, 1 N at 2.48, 1 Al at 2.58, 1 Al at 2.82", "height_over_the_clean_slab's_outermost_atom_A": 1.41, "most_displaced_atom_of_the_slab": "Al, by 0.15 Å", "adatom's_Bader_charge_e": -0.27, "adatom's_Hirshfeld_moment_muB": 0.0, "highest_filled_and_lowest_empty_level_at_the_sampled_k_points_from_the_vacuum_eV": {"r²SCAN+rVV10": [-4.9, -3.47], "HSE06+D3(BJ)": [-5.54, -3.06]}, "adatom's_rough_share_of_the_motion_along_the_path": 0.88, "atoms_around_the_adatom_A": "Pd 0.00 0.00 0.00; Al 0.35 1.87 -1.47; N -0.67 0.50 -2.31; N 1.82 -0.95 -1.39; Al 0.21 -1.19 -2.28; Al -2.34 0.42 -1.52; N -0.86 -2.41 -1.42; N 2.05 1.98 -2.24; Al 2.94 0.32 -2.16; N -0.48 3.44 -1.42; Al 2.68 -2.50 -1.60; N -3.21 1.97 -1.41; N -3.41 -0.94 -2.23"}, "saddle of the hop in another direction": {"energy_over_the_lowest_site_eV": 0.813, "nearest_neighbours_A": "2 Al at 2.42", "height_over_the_clean_slab's_outermost_atom_A": 1.71, "most_displaced_atom_of_the_slab": "Al, by 0.07 Å", "adatom's_Bader_charge_e": -0.31, "adatom's_Hirshfeld_moment_muB": 0.0, "highest_filled_and_lowest_empty_level_at_the_sampled_k_points_from_the_vacuum_eV": {"r²SCAN+rVV10": [-5.3, -3.57], "HSE06+D3(BJ)": [-5.77, -3.15]}, "adatom's_rough_share_of_the_motion_along_the_path": 0.95, "atoms_around_the_adatom_A": "Pd 0.00 0.00 0.00; Al -1.49 -0.50 -1.84; Al 1.25 0.96 -1.84; N 0.22 -0.40 -2.60; N -2.33 1.07 -1.72; N 0.41 2.53 -1.72; Al 1.10 -2.07 -2.48; Al -1.24 2.31 -2.48; N 2.74 -1.85 -1.70; N 0.01 -3.31 -1.70; N -2.53 -1.86 -2.55; N 2.95 1.07 -2.55"}, "other site 1": {"energy_over_the_lowest_site_eV": 0.15, "nearest_neighbours_A": "1 N at 2.04, 1 Al at 2.36", "height_over_the_clean_slab's_outermost_atom_A": 1.91, "most_displaced_atom_of_the_slab": "Al, by 0.18 Å", "adatom's_Bader_charge_e": -0.29, "adatom's_Hirshfeld_moment_muB": 0.0, "highest_filled_and_lowest_empty_level_at_the_sampled_k_points_from_the_vacuum_eV": {"r²SCAN+rVV10": [-4.77, -2.67]}, "atoms_around_the_adatom_A": "Pd 0.00 0.00 0.00; N -0.27 0.49 -1.96; Al 0.61 -1.15 -1.97; Al 0.85 1.76 -2.70; Al -1.94 0.27 -2.70; N 2.47 1.96 -1.91; N -3.01 -0.97 -1.91; N 2.27 -0.97 -2.77; N -0.46 -2.44 -2.77; Al 3.28 0.40 -2.09; Al -2.16 -2.51 -2.09"}, "other site 2": {"energy_over_the_lowest_site_eV": 0.432, "nearest_neighbours_A": "1 N at 2.28, 2 Al at 2.48, 1 Al at 2.55", "height_over_the_clean_slab's_outermost_atom_A": 1.32, "most_displaced_atom_of_the_slab": "Al, by 0.13 Å", "adatom's_Bader_charge_e": -0.33, "adatom's_Hirshfeld_moment_muB": 0.0, "highest_filled_and_lowest_empty_level_at_the_sampled_k_points_from_the_vacuum_eV": {"r²SCAN+rVV10": [-5.12, -3.42]}, "atoms_around_the_adatom_A": "Pd 0.00 0.00 0.00; N -0.28 0.53 -2.20; Al -2.00 0.47 -1.39; Al 0.72 1.92 -1.39; Al 0.62 -1.16 -2.19; N -0.47 -2.37 -1.32; N 2.23 -0.93 -1.32; N -2.84 2.03 -1.33; N -0.10 3.49 -1.33; N -3.02 -0.90 -2.14; N 2.43 2.01 -2.14; Al 3.33 0.35 -2.07; Al -2.14 -2.57 -2.07; Al -0.59 1.11 -4.00"}}, "clean_surface": {"band_edges_on_a_Γ_centred_2x2_mesh_from_the_vacuum_eV": {"r²SCAN+rVV10": [-5.83, -2.68], "HSE06+D3(BJ)": [-6.3, -2.43]}, "the_same_at_the_k_points_of_the_adatom's_runs,_which_can_miss_the_edges": {"r²SCAN+rVV10": [-5.83, -2.68], "HSE06+D3(BJ)": [-6.3, -2.43]}}, "free_atom": {"moment_muB": {"r²SCAN+rVV10": 0.0, "rev-vdW-DF2": 0.0, "PBEsol": 0.0, "HSE06+D3(BJ)": 0.0}}, "notes_on_the_results": {"doubts": ["r²SCAN+rVV10 converged on a lower saddle than the one given, which the search's last paths don't include, so it may have missed a lower route."]}, "run_times": ["r²SCAN+rVV10 relaxation of a clean slab (96 atoms): 56 s on 16 vCPUs (AMD EPYC).", "search for sites and paths on the learned potential PET-MAD-S v1.6.0 (97 atoms): 210 s on 8 vCPUs (AMD EPYC).", "r²SCAN+rVV10 single points that steer the search in the DFT code, 8 runs (97 atoms): 85 to 334 s each on 16 vCPUs (AMD EPYC, AMD EPYC 9755, Intel Xeon).", "search for sites and paths on the learned potential PET-MAD-S v1.6.0, corrected to the DFT points so far, 3 runs (97 atoms): 166 to 714 s each on 8 vCPUs (AMD EPYC).", "r²SCAN+rVV10 points that settle a minimum, and its search for lower states, in the DFT code, 3 runs (97 atoms): 172 to 493 s each on 16 vCPUs (AMD EPYC, Intel Xeon).", "r²SCAN+rVV10 points that settle a saddle, and its search for lower states, in the DFT code, 4 runs (97 atoms): 171 to 1,273 s each on 16 vCPUs (AMD EPYC, Intel Xeon).", "r²SCAN+rVV10 single point of a clean slab, with the search for lower states, in the DFT code (96 atoms): 42 s on 16 vCPUs (AMD EPYC).", "r²SCAN+rVV10 states of a free atom in the DFT code (1 atoms): 108 s on 8 vCPUs (AMD EPYC).", "r²SCAN+rVV10 single point of a clean slab, for its band edges, in the DFT code (96 atoms): 10 s on one H200.", "r²SCAN+rVV10 single points for the adatom's vibrations in the DFT code, 3 runs (97 atoms): 69 to 135 s each on 16 vCPUs (AMD EPYC, Intel Xeon).", "rev-vdW-DF2 relaxation of a clean slab, 2 runs (96 atoms): 24 to 69 s each on 16 vCPUs (AMD EPYC).", "rev-vdW-DF2 single point of a clean slab, with the search for lower states, in the DFT code (96 atoms): 47 s on 16 vCPUs (AMD EPYC).", "rev-vdW-DF2 states of a free atom in the DFT code (1 atoms): 38 s on 8 vCPUs (AMD EPYC).", "rev-vdW-DF2 points that settle a minimum, and its search for lower states, in the DFT code, 2 runs (97 atoms): 77 to 148 s each on 16 vCPUs (AMD EPYC).", "rev-vdW-DF2 points that settle a saddle, and its search for lower states, in the DFT code, 2 runs (97 atoms): 129 to 139 s each on 16 vCPUs (AMD EPYC).", "PBEsol relaxation of a clean slab, 2 runs (96 atoms): 17 to 50 s each on 16 vCPUs (AMD EPYC).", "PBEsol single point of a clean slab, with the search for lower states, in the DFT code (96 atoms): 44 s on 16 vCPUs (AMD EPYC).", "PBEsol states of a free atom in the DFT code (1 atoms): 21 s on 8 vCPUs (AMD EPYC).", "PBEsol points that settle a minimum, and its search for lower states, in the DFT code, 2 runs (97 atoms): 85 to 87 s each on 16 vCPUs (AMD EPYC, Intel Xeon).", "PBEsol points that settle a saddle, and its search for lower states, in the DFT code, 2 runs (97 atoms): 87 to 222 s each on 16 vCPUs (AMD EPYC, Intel Xeon).", "HSE06+D3(BJ) single point of a clean slab, with the search for lower states, in the DFT code (96 atoms): 28 s on one H100.", "HSE06+D3(BJ) states of a free atom in the DFT code (1 atoms): 50 s on 8 vCPUs (Intel Xeon).", "HSE06+D3(BJ) single point of a clean slab, for its band edges, in the DFT code (96 atoms): 8 s on one H100.", "HSE06+D3(BJ) single points, with the search for lower states, in the DFT code (97 atoms): 52 s on one H100."]}